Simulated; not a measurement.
{"formula": "La2Mo2O7", "space_group": "I4_1/a", "property": "dielectric response", "method": {"name": "r²SCAN+U (U = 2.7 eV on Mo) finite displacements for the vibrations and the Born charges, by forces and Berry phases, and HSE06 perturbation theory for the electronic permittivity, at 0 K, in its magnetic order", "program": "dft", "known_error": "In our tests of this method on magnetic insulators in which HSE06 gave a value, most of them with a U, the electronic permittivity was typically 5% from the measured one (12 crystals, whose mean errors reached 10%), and the static one typically 7% (15, many measured at room temperature, whose mean errors reached 21%), but no tested crystal had a moment on a 4d or 5d metal."}, "notes": ["Perturbation theory here doesn't take r²SCAN with spin, so the electronic permittivity is HSE06's, on the same structure.", "The indices and the reflectance, at normal incidence, hold well below the gap and above the vibrations, and the polarisability is by Clausius and Mossotti's relation. A single permittivity is a mean over directions, and the single index and the reflectance follow from the mean electronic permittivity. The principal indices are listed lowest first, and the birefringence is their spread.", "Tensors have x along a and y in the plane of a and b, and a Born tensor is that of the atom at its site's listed position, with a row for each direction of the field. An element's sites are numbered in the structure's order.", "The listed frequencies are harmonic, at Γ and transverse, with each degenerate set given once. Stability away from Γ wasn't calculated.", "The remaining notes are on the crystal's structure and ground state.", "The gap in r²SCAN+U may be too narrow, but a U on Mo or W can also open a gap in a crystal that is really a metal.", "r²SCAN+U can choose the wrong magnetic order, or give one to a crystal that really has none.", "With a U, an order of the d orbitals can distort a crystal far more than it really does."], "caution": "Some of these results are doubtful; see the notes after them.", "values": {"static_permittivity": 24.4, "electronic_permittivity": 6.08, "ionic_permittivity": 18.3, "refractive_index": 2.47, "principal_refractive_indices": [2.461, 2.461, 2.477], "birefringence": 0.016, "reflectance_below_the_gap": 0.179, "electronic_polarisability_Å3_per_formula_unit": 22.5, "static_permittivity_tensor": [[24.4, 0, 0], [0, 24.4, 0], [0, 0, 24.4]], "electronic_permittivity_tensor": [[6.06, 0, 0], [0, 6.06, 0], [0, 0, 6.14]], "born_charges_e": [{"site": "La", "mean": 4.18, "tensor": [[4.08, 0.07, -0.24], [-0.16, 4.31, 0.26], [0.18, 0.26, 4.15]]}, {"site": "Mo", "mean": 5.41, "tensor": [[5.63, -0.34, -0.9], [-0.21, 5.35, -0.84], [-1.1, -0.66, 5.26]]}, {"site": "O1", "mean": -2.84, "tensor": [[-2.84, -0.03, 0], [0.03, -2.84, 0], [0, 0, -2.83]]}, {"site": "O2", "mean": -2.77, "tensor": [[-1.77, 0.08, 0], [-0.38, -4.41, 0], [0, 0, -2.11]]}, {"site": "O3", "mean": -2.71, "tensor": [[-2.31, -0.53, -0.65], [-0.27, -2.87, -1.02], [-0.5, -1.11, -2.94]]}], "infrared_active_frequencies_cm-1": [53, 94, 107, 109, 140, 141, 155, 199, 229, 240, 279, 304, 307, 353, 368, 381, 397, 425, 476, 486, 535], "permittivity_that_each_adds": [0.12, 0.51, 3.0, 1.54, 1.2, 0.55, 0.49, 0.42, 1.12, 0.15, 0.3, 0.0, 0.82, 2.21, 2.86, 0.03, 1.6, 0.24, 0.7, 0.45, 0.04], "other_optical_frequencies_cm-1": [56, 92, 160, 218, 225, 247, 249, 278, 287, 295, 299, 317, 335, 373, 384, 389, 406, 480, 505, 525, 530, 530, 557, 672, 675], "highest_polar_longitudinal_frequency_cm-1": 639}, "structure": {"origin_choice": 2, "cell": {"a": 7.515, "c": 10.624}, "sites": [["La", "8c", 0, 0, 0], ["Mo", "8d", 0, 0, 0.5], ["O", "4a", 0, 0.25, 0.125], ["O", "8e", 0, 0.25, 0.4219], ["O", "16f", 0.204, 0.0441, 0.6319]], "relaxed_in": "r²SCAN+U (U = 2.7 eV on Mo)", "starting_structure": "a calculated one from the Alexandria database"}, "ground_state": {"method": "r²SCAN+U", "program": "dft", "energy_above_hull_meV_per_atom": 0, "magnetic_order": "ferromagnetic"}, "notes_on_the_results": {"notes": ["Of the 18.3 that the ions add to the mean permittivity, 3.00 comes from the vibration at 107 cm⁻¹ (kinetic energy 45% La, 43% Mo and 13% O), 2.86 from that at 368 cm⁻¹ (81% O and 11% La) and 2.21 from that at 353 cm⁻¹ (54% O and 36% Mo). The lowest vibration that adds 0.1 or more is at 53 cm⁻¹ (98% La), and adds 0.12. The polar vibrations' mean frequency, weighted by what each adds and taken over inverse squares, is 161 cm⁻¹.", "The lowest optical vibration's kinetic energy is 98% La, and the highest one's 100% O.", "Where the gap without exact exchange is narrow or closed, as it is here, HSE06's electronic permittivity can be far off.", "The structure's symmetry forbids piezoelectricity.", "For comparison, the crystal was relaxed again and calculated wholly in PBEsol, with a U of 4.38 eV on Mo. Its volume there is 1.8% smaller. Its gap on the k-mesh is then 0.81 eV. That gives a mean electronic permittivity of 6.43 and a static one of 23.3, with the lowest vibration at 55 cm⁻¹. That relaxation, and any run in PBEsol with phonons or Berry phases, count in this record's times, but not in its values.", "The remaining notes are on the crystal's structure and ground state.", "The crystal's relaxation began in space group Fd-3m with 22 atoms in the primitive cell, and didn't keep that symmetry.", "The gap depends on the magnetic order: on the k-points of the final runs in r²SCAN+U, an order with opposed spins at +16.7 meV per Mo has a gap about 0.3 eV wider than the given order's."]}, "run_times": {"this_property": ["r²SCAN+U finite-difference Γ-point phonons with their ground state (22 atoms, 4×4×4 k-mesh, spin-polarised): 7.4 min on 16 vCPUs (AMD EPYC).", "r²SCAN+U single point with Berry-phase polarisation, 18 runs (22 atoms, 5×5×5 k-mesh, spin-polarised): 13 to 80 s each on 16 vCPUs, summing to 17 min.", "HSE06 single point (22 atoms, 3×3×3 k-mesh, spin-polarised): 3.4 min on 16 vCPUs (Intel Xeon).", "HSE06 DFPT permittivity and Born charges with their ground state (22 atoms, 3×3×3 k-mesh, further k-points of its own for the field's response, spin-polarised): 3.5 min on 32 vCPUs (AMD EPYC).", "PBEsol+U single point, 4 runs (22 atoms, spin-polarised): from 9 s to 11 s (both of those: 3×3×3 k-mesh) on 4 vCPUs (AMD EPYC), summing to 38 s.", "PBEsol+U single point (22 atoms, 128 k-points, spin-polarised): 18 s on 16 vCPUs (AMD EPYC).", "PBEsol+U search for the lowest filling of the orbitals, 2 runs (22 atoms, 2×2×2 k-mesh, spin-polarised, light settings): 8 to 77 s each on 4 vCPUs (AMD EPYC).", "PBEsol+U relaxation, 2 runs (22 atoms, spin-polarised): 17 s (5×5×5 k-mesh, 2 steps) and 23 s (4×4×4 k-mesh, 8 steps) on 16 vCPUs (AMD EPYC).", "PBEsol+U single point with band energies, 3 runs (22 atoms, 5×5×5 k-mesh, spin-polarised): from 15 s (bands at 15 k-points) to 27 s (bands at 76 k-points) on 16 vCPUs (AMD EPYC), summing to 63 s.", "PBEsol+U DFPT Γ-point phonons, permittivity and Born charges with their ground state (22 atoms, 75 k-points, further k-points of its own for the field's response, spin-polarised): 3.1 min on 16 vCPUs (Intel Xeon).", "Together these used 11 vCPU-hours."]}}